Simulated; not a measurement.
{"property": "capture of carriers at a defect's level", "host": "β-Si₃N₄", "formula": "Si3N4", "space_group": "P6_3/m", "defect": "C on a site of Si next to Hf on a site of Si", "symbol": "C_Si–Hf_Si", "level": "(-1/-2)", "series": ["Capture at the levels of C_Si–Hf_Si in β-Si₃N₄", "Capture at the (-1/-2) level of C_Si in β-Si₃N₄, alone and with a neighbouring defect", "Capture at the (-1/-2) level of Hf_Si in β-Si₃N₄, alone and with a neighbouring defect"], "method": "Every value is calculated by DFT, and not measured, in our plane-wave PAW DFT code. Each is under its method's name: the screened hybrid HSE06; DD-r²SCAN, which is r²SCAN with a share of 1/ε∞ = 0.248 of unscreened exact exchange; the middle-range hybrid HISS; or plain r²SCAN, whose gap is too narrow. The cell has 168 sites, on r²SCAN's lattice, with one mean-value k-point and smooth cutoffs centred on 480 eV (HSE06 and HISS) and 510 eV (DD-r²SCAN and r²SCAN). Each charge's start came from a search of many sites, shapes and spins in r²SCAN and HSE06, on an earlier build. HSE06 relaxed those starts. To find two states that a downhill path joins, one charge's structure is then given the other charge and relaxed. Each method relaxed both states at those spins, and followed each along the line through the minima, with closed shells kept unpolarised. Lower electronic states were searched for at both minima's structures, and not at the other points. The points take a looser SCF tolerance than the default, which moved a test's energy by under 0.2 meV. Where the carrier leaves its orbital on the defect, the difference of the two curves is extended as a straight line. Levels have Kumagai and Oba's correction (Phys. Rev. B 89, 195205), and count from that method's own band edges. The ions beyond the cell are added, as a second vibration that a point charge displaces, to the relaxation energies, Huang–Rhys factors, light, barriers and cross-sections. Cross-sections follow Alkauskas, Yan and Van de Walle (Phys. Rev. B 90, 075202), on each method's anharmonic curves. All take HSE06's electron–phonon coupling with the bands within 26 meV of the edge, uncorrected for the cell's charge, and a point charge's Sommerfeld factor at HSE06's harmonic mean mass. That analysis is by our own code. There is no spin–orbit coupling, dispersion term, vibrational entropy or narrowing of the gap by vibrations.", "lab_check": {"result": "This kind missed most of the marks that were set before it was compared with measurements. Only its levels passed. The figures are HSE06's, mostly for Si, Ge and GaN, and no gate oxide or silicon nitride was checked.", "levels": "Passed in HSE06 and DD-r²SCAN, and missed in the other two. 55 of 57 were found, and missed by 0.13 eV on average (10% of the gap), and by up to 0.67. DD-r²SCAN's missed by 0.13, HISS's by 0.18 and r²SCAN's by 0.28. Differences within a host missed by 0.14 eV, which is 90% of their mean size, though those over 0.2 eV had the right sign in 93% of pairs. The only three in oxides (Ga₂O₃ and ZnO) were all about 0.4 eV too shallow (34 to 71% of their depth). HSE06's gaps of GaN and AlN are 8% too narrow, and the other hybrids' 5 to 16% too wide. Oxides' gaps may be further off.", "relaxation_energies": "Missed. 20 were too large by 0.17 eV on average (53% of the measured mean), as an offset and not a factor, and the other hybrids' were larger still. In GaN about 0.07 eV of that comes from how the measured ones are defined. Changes within a host were good to 28%, and those over 0.1 eV had the right sign in 96% of pairs. Ten phonon energies were 37% too low, largely as they leave out the ions beyond the cell.", "light": "Missed. All 16 energies were too low, by 0.45 eV on average (17%; DD-r²SCAN's missed by 12% and HISS's by 11%) and by up to 1.3 in ZnO, though changes over 0.2 eV within a host all had the right sign. Ten widths in GaN were within 11% on average, but their order was unreliable.", "cross_sections": "Missed badly. 30 of 44 got a value. The 16 that release under three times their relaxation energy were off by a median factor of 10, and by up to 10⁵. The other 14 were off by a median factor of about 6,000, and by up to 10¹⁰ or more, nearly all too low, as were all 7 at attractive centres.", "barriers": "Missed. The cross-sections' own had a value for only 11, which missed by 0.02 eV on average, or as much as their size. Of the 16 classical barriers on the curves, 8 were under 0.1 eV, and the rest were 0.12 to 2.3 eV. So a high barrier or a small cross-section here doesn't show that the real capture is slow."}, "known_error": "A random sample, of 69 levels of 25 defects, was repeated in HSE06 in a cell about twice as large, at one k-point. In gaps over 2 eV the levels moved by 0.3% of the gap on average, the relaxation energies by 1.5% of their mean and the barriers by 5% of theirs. In narrower gaps those were 1.3%, 7% and 27%, the last mostly in a few cases. Cross-sections typically moved under twofold, but at worst by over 10⁵ (in Ge). By the later, fuller set of those repeats, about one in nine distances between the minima, and one in seven Huang–Rhys factors, moved by 10% or more. Searching 26 crossings in all coordinates changed their barriers by about 20% of their mean, and lowered 5 by over 0.1 eV. In a small cell, VASP's HSE06 repeated 172 sums of the two relaxation energies to 0.3% of their mean in the wider gaps, and to 0.5% in the narrower. In one more it ended in another electronic state, and was 55% higher. A barrier that rests on an extended curve is rough. Searching 61 defects again, with three times the random moves, found a lower state at 7 of their 183 stable charges (4%).", "definitions": "Q is the mass-weighted distance along the straight line from the higher charge's minimum (x = 0) to the lower's (x = 1). A charge's relaxation energy is its energy at the other's structure above its own minimum. Its phonon energy is from the cell's curvature along Q about that minimum, and its Huang–Rhys factor counts the phonons in its relaxation. A barrier on the curves is the least classical energy at which the two states meet, with the carrier at its band's edge. Tunnelling or a crossing off the line can make a real activation energy far lower, and a repulsive centre's field adds to it. Marcus's is (released − λ)²/4λ, for the mean relaxation energy λ, where the two are within twofold. A capture is inverted if it releases more than the final charge's relaxation energy. Light's energies are vertical ones, between the level and that band's edge. They're given where they lie in the gap and both charges keep the carrier on the defect, and don't show that it glows. A width is at half height, for a Gaussian. It takes one vibration along the line for all those in the cell, and so is narrower than they would give wherever soft and stiff ones both take part. A cross-section is for direct capture by many phonons alone, into one final structure, and is the coefficient over √(3kT/m), with the density-of-states mass. It leaves out capture through excited or hydrogen-like states, other vibrations, Auger capture and light, so a real one can be far larger. The carrier is taken to be in its band, though many oxides trap holes by themselves. A host's atom between the sites, with an empty site beside it, has sometimes just swung aside by about 1 Å, with its bonds whole. A small v is a vacancy.", "notes_with_values_in_HSE06_unless_they_name_another_method": ["Some of these results are doubtful; see the notes after them."], "band_gap_eV": {"HSE06": 5.77, "DD-r²SCAN": 6.95, "HISS": 6.62, "r²SCAN": 4.99}, "level_above_valence_band_eV": {"HSE06": 3.88, "DD-r²SCAN": 4.51, "HISS": 4.53, "r²SCAN": 3.28}, "distance_between_the_minima_u½Å": {"HSE06": 6.08, "DD-r²SCAN": 6.11, "HISS": 6.18, "r²SCAN": 6.02}, "longest_move_of_an_atom_Å": {"HSE06": 1.16, "DD-r²SCAN": 1.16, "HISS": 1.17, "r²SCAN": 1.15}, "part_of_each_relaxation_energy_from_ions_beyond_the_cell_eV": 0.21, "states": [{"charge": -1, "net_spin_μB": 1, "structure_in_HSE06": "One C lies 0.81 Å from a 4-fold site of Si, with 3 N at 1.38 to 1.46 Å. One Hf lies 0.56 Å from a 4-fold site of Si, with 5 N at 2.01 to 2.30 Å. Those two atoms are 2.97 Å apart.", "relaxation_is_a_rough_one_from_an_extended_curve_in": "r²SCAN", "relaxation_energy_eV": {"HSE06": 3.03, "DD-r²SCAN": 3.19, "HISS": 3.36, "r²SCAN": 2.77}, "phonon_energy_meV": {"HSE06": 74, "DD-r²SCAN": 74, "HISS": 76, "r²SCAN": 70}, "Huang_Rhys_factor": {"HSE06": 40.0, "DD-r²SCAN": 42.0, "HISS": 43.0, "r²SCAN": 38.0}}, {"charge": -2, "net_spin_μB": 0, "structure_in_HSE06": "One C lies between the sites, with 2 N at 1.30 to 1.37 Å and 1 Si at 2.02 Å. One Hf lies 0.72 Å from a 4-fold site of Si, with 5 N at 2.02 to 2.29 Å. A 4-fold site of Si is empty, 1.76 Å from the C and 2.30 Å from the Hf. Those two atoms are 3.19 Å apart.", "relaxation_energy_eV": {"HSE06": 1.69, "DD-r²SCAN": 1.88, "HISS": 1.85, "r²SCAN": 1.65}, "phonon_energy_meV": {"HSE06": 54, "DD-r²SCAN": 54, "HISS": 55, "r²SCAN": 53}, "Huang_Rhys_factor": {"HSE06": 29.0, "DD-r²SCAN": 33.0, "HISS": 32.0, "r²SCAN": 29.0}}], "electron_capture": {"reaction": "C_Si–Hf_Si(-1) + e⁻ → C_Si–Hf_Si(-2)", "centre": "repulsive", "energy_released_eV": {"HSE06": 1.88, "DD-r²SCAN": 2.44, "HISS": 2.09, "r²SCAN": 1.71}, "barrier_on_the_curves_eV": {"HSE06": 0.04, "HISS": 0.06, "r²SCAN": 0.0}, "Marcus's_barrier_eV": {"HSE06": 0.02, "DD-r²SCAN": 0.0, "HISS": 0.03, "r²SCAN": 0.03}, "emitted_light_eV": {"HSE06": 0.2, "DD-r²SCAN": 0.56, "HISS": 0.24, "r²SCAN": 0.06}, "its_width_at_0_K_eV": {"DD-r²SCAN": 0.41}, "absorbed_light_that_frees_the_carrier_eV": {"HSE06": 4.91, "DD-r²SCAN": 5.63, "HISS": 5.45}, "doubts_on_the_cross_section": "The coupling was taken at a minimum beyond the stretch over which the curves follow one orbital, so it may be another orbital's.", "direct_multiphonon_cross_section_at_300_K_cm²": {"HSE06": 1.1e-16, "DD-r²SCAN": 8.3e-18, "HISS": 1.1e-16, "r²SCAN": 2.9e-16}, "its_range_among_the_hybrids_in_decades": 1.1, "in_HSE06": {"coupling_eV_per_u½Å": 0.043, "coupling_taken_at": "C_Si–Hf_Si(-2)", "Sommerfeld_factor_at_300_K": 0.0019, "coefficient_at_300_K_cm³_per_s": 1.5e-09, "cross_section_cm²": {"150 K": 1.5e-17, "450 K": 2.7e-16}, "its_activation_energy_near_300_K_eV": 0.07}}, "hole_capture": {"reaction": "C_Si–Hf_Si(-2) + h⁺ → C_Si–Hf_Si(-1)", "centre": "attractive", "energy_released_eV": {"HSE06": 3.88, "DD-r²SCAN": 4.51, "HISS": 4.53, "r²SCAN": 3.28}, "barrier_rests_on_an_extended_curve_in": "HSE06, DD-r²SCAN, HISS and r²SCAN", "barrier_on_the_curves_eV": {"HSE06": "0.2 to 0.5, by where the extension begins"}, "Marcus's_barrier_eV": {"HSE06": 0.25, "DD-r²SCAN": 0.39, "HISS": 0.36, "r²SCAN": 0.13}, "emitted_light_eV": {"HSE06": 0.86, "DD-r²SCAN": 1.32, "HISS": 1.17}, "absorbed_light_that_frees_the_carrier_eV": {"HSE06": 5.57, "DD-r²SCAN": 6.39, "HISS": 6.38, "r²SCAN": 4.92}, "doubts_on_the_cross_section": "An attractive centre often captures much faster through its hydrogen-like states. A value over 4.2e-14 cm² passes what s-wave scattering allows at 300 K, so it only shows that the capture is very fast.", "direct_multiphonon_cross_section_at_300_K_cm²": {"DD-r²SCAN": 7.4e-16, "HISS": 9.9e-15, "r²SCAN": 2.4e-13}, "its_range_among_the_hybrids_in_decades": 1.1, "in_HSE06": {"coupling_eV_per_u½Å": 0.027, "coupling_taken_at": "C_Si–Hf_Si(-1)", "Sommerfeld_factor_at_300_K": 41.0}}, "agreement_between_methods": {"the_level_lies": {"in the gap's upper half": "HSE06, DD-r²SCAN, HISS and r²SCAN"}, "the_lower_barrier_on_the_curves_is": {"the electron's": "DD-r²SCAN, HISS and r²SCAN"}, "the_electron's_capture_is": {"inverted": "HSE06, DD-r²SCAN, HISS and r²SCAN"}, "the_hole's_capture_is": {"inverted": "HSE06, DD-r²SCAN, HISS and r²SCAN"}, "range_of_λ_among_the_hybrids_as_percent_of_its_mean": 10}, "atoms_in_HSE06": {"orbital_that_takes_the_carrier": "By Löwdin's projections at x = 0.5 and one k-point, which can make like atoms differ, it has 50% on C1 (mostly p), 8% on N3 (mostly p), 8% on N2 (mostly p) and 6% on Hf1 (mostly d), and 1% on the half of the atoms that is furthest from the defect.", "bonds_and_near_distances_that_change_most_Å_from_-1_to_-2": ["N3–C1 1.461 → 2.783", "Si3–C1 3.243 → 2.025", "Si2–N3 1.778 → 1.613", "Si3–N9 1.719 → 1.856", "N3–Si1 1.739 → 1.616", "N7–Hf1 2.302 → 2.200"], "columns": "atom | place at x = 0, in Å from the defect's middle | move to x = 1, in Å | moments at x = 0 and 1, in μB | Bader charges likewise", "nearest_atoms": ["C1 | -0.12 1.48 0.00 | 0.70 0.24 0.89 | 0.49 0.00 | 1.09 0.67", "Hf1 | 0.12 -1.48 0.00 | -0.04 0.17 0.01 | 0.04 0.00 | 2.52 2.55", "N1 | 0.79 0.44 0.00 | 0.15 0.17 0.31 | 0.06 0.00 | -1.81 -1.80", "N2 | -0.67 1.87 1.29 | 0.09 0.01 0.29 | 0.08 0.00 | -1.92 -1.97", "N3 | -0.67 1.87 -1.29 | -0.02 0.04 -0.28 | 0.08 0.00 | -1.92 -2.32", "N4 | -0.45 -2.43 -1.68 | 0.01 0.04 0.06 | 0.00 0.00 | -2.22 -2.22", "N5 | -0.44 -2.43 1.68 | 0.00 0.04 -0.05 | 0.00 0.00 | -2.22 -2.21", "N6 | 2.06 -2.49 0.00 | -0.01 0.03 0.01 | 0.00 0.00 | -2.26 -2.27", "N7 | -1.96 -0.48 0.00 | 0.01 0.03 0.01 | 0.01 0.00 | -2.27 -2.24", "Si1 | -0.86 3.60 -1.42 | 0.01 -0.08 -0.05 | 0.03 0.00 | 3.18 3.18", "N8 | 2.42 2.42 0.01 | 0.34 0.00 -0.13 | 0.02 0.00 | -2.40 -2.39", "Si2 | -0.68 0.88 -2.76 | -0.02 0.05 -0.08 | 0.03 0.00 | 3.16 3.18", "Si3 | 2.15 3.27 1.48 | -0.16 -0.17 -0.13 | 0.01 0.00 | 3.19 3.15", "N9 | 3.50 4.33 1.50 | -0.10 -0.04 -0.03 | 0.00 0.00 | -2.40 -2.37"]}, "curves_in_HSE06": {"columns": "x | Q in u½Å | the cell's energy in eV above its own minimum, of C_Si–Hf_Si(-1) | of C_Si–Hf_Si(-2). Brackets mark a point that the curve leaves out, as one charge's electrons are changing their state there or before it, and a dash one that wasn't obtained.", "points": ["-0.26 | -1.59 | 2.652 | 4.662", "-0.21 | -1.25 | 1.442 | 3.336", "-0.15 | -0.88 | 0.630 | 2.400", "-0.10 | -0.60 | 0.261 | 1.935", "0.00 | 0.00 | 0.000 | 1.480", "0.10 | 0.61 | 0.165 | 1.442", "0.20 | 1.22 | 0.506 | 1.535", "0.30 | 1.82 | 0.871 | 1.563", "0.40 | 2.43 | 1.203 | 1.464", "0.50 | 3.04 | 1.499 | 1.264", "0.60 | 3.65 | 1.765 | 0.998", "0.70 | 4.25 | 2.012 | 0.688", "0.80 | 4.86 | 2.258 | 0.371", "0.90 | 5.47 | 2.528 | 0.110", "1.00 | 6.08 | (2.819) | 0.000", "1.12 | 6.79 | (3.231) | 0.207", "1.20 | 7.27 | – | 0.626", "1.28 | 7.79 | – | 1.422", "1.37 | 8.33 | – | 2.618"]}, "host_crystal": {"primitive_cell_Å": ["0.0000 0.0000 -2.9061", "3.8027 -6.5865 0.0000", "-7.6055 0.0000 0.0000"], "supercell_matrix": [[0, 2, 1], [0, 1, -1], [-4, -1, 0]], "nearest_image_Å": 13.2, "means_over_directions_in_r²SCAN": {"optical_permittivity": 4.02, "static_permittivity": 7.75, "mean_longitudinal_optical_phonon_meV": 130}, "masses_of_one_band_and_valley_in_HSE06": {"electron": {"density_of_states": 0.71, "harmonic_mean": 0.47}, "hole": {"density_of_states": 1.0, "harmonic_mean": 0.96}}}, "notes_on_the_results": {"notes_with_values_in_HSE06_unless_they_name_another_method": ["In C_Si–Hf_Si(-2), C has left its site.", "In HSE06 the range of the hole's barrier includes an extension from a point at which two orbitals seem to mix, which tends to be too high.", "In HSE06, DD-r²SCAN and HISS the carrier changes its orbital on the defect between the minima. The curves keep to one orbital, so barriers beyond that change are less sure.", "In HSE06 and HISS a curve has a hump between the minima, so the straight line is a poor path, and its barriers, phonon energies and cross-sections may be far off.", "In DD-r²SCAN and r²SCAN an atom moves by over 0.6 Å, so one straight vibration describes the change only roughly."]}, "run_times": ["HSE06 relaxation and search for lower electronic states in our DFT code, 3 runs (168 atoms): 19 to 29 s each on one H100.", "HSE06 in our DFT code: both charges' relaxations, the points of both curves, and the searches for lower electronic states (168 atoms): 325 s on one H100.", "HSE06 relaxation of the perfect supercell, and band edges in the primitive cell, in our DFT code (168 atoms): 27 s on one H200.", "HSE06 electron–phonon couplings with the band edges in our DFT code (168 atoms): 113 s on one H100.", "DD-r²SCAN in our DFT code: both charges' relaxations, the points of both curves, and the searches for lower electronic states (168 atoms): 253 s on one H100.", "DD-r²SCAN relaxation of the perfect supercell, and band edges in the primitive cell, in our DFT code (168 atoms): 17 s on one H200.", "HISS in our DFT code: both charges' relaxations, the points of both curves, and the searches for lower electronic states (168 atoms): 285 s on one H100.", "HISS relaxation of the perfect supercell, and band edges in the primitive cell, in our DFT code (168 atoms): 37 s on one H200.", "r²SCAN in our DFT code: both charges' relaxations, the points of both curves, and the searches for lower electronic states (168 atoms): 793 s on 32 vCPUs (AMD EPYC 9755).", "r²SCAN relaxation of the perfect supercell, and band edges in the primitive cell, in our DFT code (168 atoms): 12 s on 32 vCPUs (AMD EPYC)."]}